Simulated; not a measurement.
{"title": "On α-AlF₃(01-12) at its fivefold site, one Al atom takes 2 SCH₃ in exchange for the surface's halide", "sort": "ligand exchange", "process": "A model of a step in thermal atomic layer etching. Materials and reagents are varied systematically, so this pair needn't be a known or workable etch.", "surface": "α-AlF₃(01-12) at its fivefold site. The reacting atom is one of the top Al atoms, chosen for its low coordination. It starts with 5 F as neighbours, of which no F is terminal.", "notation": "Each energy is that of its equation's right side less the left, so it's negative where energy is released. What isn't in square brackets is a gas.", "series": [{"series": "On fluorides and fluorinated surfaces, a metal atom takes 2 SCH₃ in exchange for the surface's halide", "what_changes": "the surface", "here": "α-AlF₃(01-12) at its fivefold site"}, {"series": "On surfaces of AlF₃, a metal atom takes 2 SCH₃ in exchange for the surface's halide", "what_changes": "the face or the site", "here": "α-AlF₃(01-12) at its fivefold site"}, {"series": "On α-AlF₃(01-12) at its fivefold site, one Al atom takes 2 of an anionic ligand in exchange for the surface's halide", "what_changes": "the ligand", "here": "SCH₃"}, {"series": "On α-AlF₃(01-12) at its fivefold site, one Al atom takes one SCH₃ after another", "what_changes": "their number", "here": 2}], "method": {"slab": "The slab was cut from the crystal, at r²SCAN+rVV10's lattice, as a stoichiometric and nonpolar one whose ending the learned potential PET-MAD chose. Both its sides were relaxed in r²SCAN+rVV10 before its lowest atoms were held. For this record DFT relaxed all but the 56 held atoms of the slab's 192 (Al₄₈F₁₄₄), in a periodic cell of 13.87 by 13.87 Å at 88° (1.92 nm²) that is 30 Å high.", "dft": "Plane-wave PAW DFT in our DFT code, with a cutoff of 570 eV (around which the plane waves fade out), the Γ point alone, Gaussian smearing of 0.02 eV and a dipole correction. Each gas is one molecule in a box, at the same cutoff. Structures were converged on r²SCAN+rVV10's own forces, to 0.03 eV/Å unless a doubt says otherwise, by our optimiser, in which a learned potential only chooses the next point. Each energy is then a single point with a search for lower electronic states, magnetic ones included. The values in HSE06-D3(BJ), rev-vdW-DF2, RPBE and ωB97M-V are such single points on r²SCAN+rVV10's structures, and not those methods' own minima or saddles. RPBE has no dispersion term, so can put a state that dispersion binds, as it does a large adsorbed molecule, far too high.", "search": "Each changed surface was searched with the potential PET-MAD-S 1.6, learned from r²SCAN without spin, with D3(BJ) added, in 144 to 576 relaxations from random starts, short hot dynamics, ligands placed anew and hops of anions. Only forms in which every ligand is whole and bonded to the reacting atom, and no other metal atom has moved by over 1.6 Å, were counted. Those counts include a deeper search, from new starts and with more moves of anions, for the surface with 2 SCH₃ on its Al atom and 2 F fewer and the surface without its Al atom and 3 F. The vacancy was also searched without the limit on moves. More starts were then made from these states' forms and their relatives' (with other ligands, or more or fewer, on this slab or a like one), and most were first relaxed and ranked with a second learned potential. Such a start led DFT to the given form of [the surface without its Al atom and 3 F, with its other metal atoms free to change sites]. This record's counts and times leave out that ranking, and the starts that weren't kept. Molecules' shapes and spins were searched with the learned potential OrbMol-v2. DFT relaxed the lowest one or few of each, and its own lowest is given. A lower form may exist.", "crystal": "The bulk crystal is AlF₃ in the space group R-3c, relaxed in r²SCAN+rVV10, with a 5×5×5 mesh of k-points."}, "known_errors": ["This sort missed our check against the temperatures at which chlorosilanes and TiCl₄ begin to etch fluoride powders, which tests only an order. Over 17 cases, the energy of an atom's whole removal from one flat face in r²SCAN+rVV10 put 28 of 38 like pairs (74%) in the measured order, where the mark was 75% and chance gives 50%. Those cases rest on seven slabs, and no other ligand or sort of surface was tested.", "A search with twice the effort and another seed led DFT to a form of one of the changed surfaces over 0.1 eV lower in 11 of 46 repeated cases (by up to 1.33 eV). Those repeats were made without any deeper search. On halides, slabs with 1.5 to 2.1 times the atoms changed 12 cases' energies by 0.076 eV on average (2.1% of their mean size), and by at most 0.22. VASP, on the same structures and where it found the same total moments, changed 26 cases' energies by 0.035 eV on average (1.3% of their mean size), and by at most 0.18. A finer k-mesh changed 24 cases' energies by 0.007 eV on average (0.2% of their mean size), and by at most 0.08.", "With two or more ligands on the atom, one search alone can miss a far lower form. ", "Molecules and crystals passed our check of the changes between like cases, against measured or tabulated enthalpies, which include the vibrations that these energies lack. r²SCAN+rVV10's mean errors, with their shares of the enthalpies' mean size, were 0.17 eV (5%) for 19 sublimations of halides, 0.10 eV (9%) for 13 gaseous dimers and adducts, 0.31 eV (33%) for 9 gas reactions that each exchange two to four F for Cl (half of it from InF₃ alone) and 0.33 eV (35%) for 4 reactions that form gaseous acetylacetonates. In the first two groups its values mostly lie above the enthalpies. On r²SCAN+rVV10's structures the four shares were 4, 8, 50 and 52% in HSE06-D3(BJ); 11, 10, 39 and 46% in rev-vdW-DF2; 43, 42, 41 and 53% in RPBE; 4, 5, 35 and 24% in ωB97M-V.", "Energies are electronic ones, extrapolated to no smearing, with no zero-point, thermal or entropy terms and no spin–orbit coupling. They hold for this slab and coverage, and the slab's size wasn't varied for this case.", "These are differences between minima. No barrier was calculated, nor any decomposition of the ligands, and each gas is the one written molecule, though some would condense or form larger ones."], "values": [{"quantity": "energy to take up the last ligand from its acid", "definition": "[the surface with 1 SCH₃ on its Al atom and 1 F fewer] + CH₃SH → [the surface with 2 SCH₃ on its Al atom and 2 F fewer] + HF", "eV": {"r²SCAN+rVV10": 1.14, "HSE06-D3(BJ)": 0.95, "rev-vdW-DF2": 1.11, "RPBE": 1.59, "ωB97M-V": 1.11}, "agreement": "The 4 methods with dispersion agree on the sign, and span 0.19 eV, or 17% of r²SCAN+rVV10's value. RPBE, without dispersion, has the same sign as r²SCAN+rVV10."}, {"quantity": "energy for the atom to leave with its ligands", "definition": "[the surface with 2 SCH₃ on its Al atom and 2 F fewer] → [the surface without its Al atom and 3 F] + AlF(SCH₃)₂", "eV": {"r²SCAN+rVV10": 5.31, "HSE06-D3(BJ)": 4.97, "rev-vdW-DF2": 4.44, "RPBE": 2.03, "ωB97M-V": 5.17}, "agreement": "The 4 methods with dispersion agree on the sign, and span 0.87 eV, or 16% of r²SCAN+rVV10's value. RPBE, without dispersion, has the same sign as r²SCAN+rVV10."}, {"quantity": "energy for the atom to leave as its plain halide", "definition": "[the starting surface] → [the surface without its Al atom and 3 F] + AlF₃", "eV": {"r²SCAN+rVV10": 5.7, "HSE06-D3(BJ)": 5.23, "rev-vdW-DF2": 4.76, "RPBE": 3.24, "ωB97M-V": 5.46}, "agreement": "The 4 methods with dispersion agree on the sign, and span 0.94 eV, or 16% of r²SCAN+rVV10's value. RPBE, without dispersion, has the same sign as r²SCAN+rVV10."}, {"quantity": "energy of the whole removal from this site", "definition": "[the starting surface] + 2 CH₃SH → [the surface without its Al atom and 3 F] + AlF(SCH₃)₂ + 2 HF", "eV": {"r²SCAN+rVV10": 7.18, "HSE06-D3(BJ)": 6.53, "rev-vdW-DF2": 6.21, "RPBE": 4.68, "ωB97M-V": 6.98}, "agreement": "The 4 methods with dispersion agree on the sign, and span 0.97 eV, or 14% of r²SCAN+rVV10's value. RPBE, without dispersion, has the same sign as r²SCAN+rVV10."}, {"quantity": "energy of the vacancy's healing", "definition": "[the surface without its Al atom and 3 F] → [the surface without its Al atom and 3 F, with its other metal atoms free to change sites]", "eV": {"r²SCAN+rVV10": -0.71, "HSE06-D3(BJ)": -0.54, "rev-vdW-DF2": -0.72, "RPBE": -0.78, "ωB97M-V": -0.74}, "agreement": "The 4 methods with dispersion agree on the sign, and span 0.20 eV, or 28% of r²SCAN+rVV10's value. RPBE, without dispersion, has the same sign as r²SCAN+rVV10."}, {"quantity": "energy of the whole removal from the bulk crystal", "definition": "[one Al atom's share of the bulk crystal] + 2 CH₃SH → AlF(SCH₃)₂ + 2 HF", "eV": {"r²SCAN+rVV10": 4.92, "HSE06-D3(BJ)": 4.43, "rev-vdW-DF2": 4.29, "RPBE": 3.25, "ωB97M-V": 4.77}, "agreement": "The 4 methods with dispersion agree on the sign, and span 0.63 eV, or 13% of r²SCAN+rVV10's value. RPBE, without dispersion, has the same sign as r²SCAN+rVV10."}], "notes": ["In the search for the surface with 2 SCH₃ on its Al atom and 2 F fewer, the learned potential met a form 0.28 eV below its own lowest, in which a ligand was no longer bonded to the reacting atom, and which DFT didn't calculate. That form was passed over, so the state may be metastable.", "The energies of leaving and removal are to the vacancy at the atom's own site. Adding the energy of healing gives them once its neighbours have moved."], "states": {"about": "All of these are r²SCAN+rVV10's, unless a key names another method. An atom's number is its place in the cell, and a bonded neighbour is any atom within about 1.3 times the sum of the covalent radii. A slab's gap and edges are those of the whole thin slab at its k-points, surface states and underside included, so they aren't the material's own. Where a molecule has no bound empty level, its LUMO is a state of its box. The dipole is the whole cell's, and is positive where its positive end is on top. Numbers differ from state to state. Positions are those of the reacting atom, its ligands and their bonded neighbours, or of the atoms around a vacancy, with the vacuum along +z.", "each": [{"state": "the starting surface", "formula": "Al₄₈F₁₄₄", "bonded_neighbours_Å": {"Al16": "F102 1.73, F103 1.75, F101 1.76, F100 1.76, F104 1.76"}, "bonds_that_tie_it_to_the_surface_Å": {"Al16": [1.73, 1.75, 1.76, 1.76, 1.76]}, "bader_charges_e": {"Al16": 2.66}, "gap_eV": {"r²SCAN+rVV10": 6.76, "HSE06-D3(BJ)": 8.2}, "band_edges_from_the_vacuum_eV": {"r²SCAN+rVV10": {"highest_filled": -10.18, "lowest_empty": -3.42}, "HSE06-D3(BJ)": {"highest_filled": -11.37, "lowest_empty": -3.17}}, "dipole_e_Å": 0.0, "positions_Å": "Al16 10.92 3.88 14.53; F100 12.66 4.09 14.42; F101 10.80 5.52 15.13; F102 10.51 4.20 12.88; F103 9.29 3.56 15.10; F104 11.20 2.14 14.41"}, {"state": "the surface with 1 SCH₃ on its Al atom and 1 F fewer", "formula": "Al₄₈CH₃SF₁₄₃", "other_starts_relaxed_by_dft_lie_higher_by_eV": [0.11, 0.43], "bonded_neighbours_Å": {"Al16": "F101 1.78, F104 1.81, F103 1.81, F102 1.83, F100 1.85, S192 2.51"}, "bonds_that_tie_it_to_the_surface_Å": {"Al16": [1.78, 1.81, 1.81, 1.83, 1.85]}, "ligands'_bonds_to_metal_atoms_Å": ["SCH₃: S192–Al16 2.51, S192–Al45 2.36"], "rise_from_its_starting_place_Å": 0.15, "bader_charges_e": {"Al16": 2.62, "S192": -0.83, "sum over the ligands": -0.71}, "gap_eV": {"r²SCAN+rVV10": 4.76, "HSE06-D3(BJ)": 5.62}, "dipole_e_Å": 0.61}, {"state": "the surface with 2 SCH₃ on its Al atom and 2 F fewer", "formula": "Al₄₈C₂H₆S₂F₁₄₂", "other_starts_relaxed_by_dft_lie_higher_by_eV": [0.04, 0.21, 0.22], "bonded_neighbours_Å": {"Al16": "F101 1.80, F99 1.81, F176 1.83, F100 1.87, S191 2.32, S196 2.52"}, "bonds_that_tie_it_to_the_surface_Å": {"Al16": [1.8, 1.81, 1.83, 1.87]}, "ligands'_bonds_to_metal_atoms_Å": ["SCH₃: S191–Al15 2.34, S191–Al16 2.32", "SCH₃: S196–Al16 2.52, S196–Al18 2.35"], "rise_from_its_starting_place_Å": 0.24, "bader_charges_e": {"Al16": 2.57, "S191": -0.87, "S196": -0.82, "sum over the ligands": -1.45}, "gap_eV": {"r²SCAN+rVV10": 4.72, "HSE06-D3(BJ)": 5.57}, "band_edges_from_the_vacuum_eV": {"r²SCAN+rVV10": {"highest_filled": -7.38, "lowest_empty": -2.65}, "HSE06-D3(BJ)": {"highest_filled": -7.97, "lowest_empty": -2.4}}, "dipole_e_Å": 0.87, "positions_Å": "Al15 11.12 7.50 14.94; Al16 10.97 3.56 14.77; Al18 10.92 0.43 14.78; F99 12.72 3.99 14.55; F100 10.65 4.17 13.03; F101 9.20 3.27 14.80; F176 11.35 1.98 13.94; S191 10.53 5.49 15.99; C192 11.60 5.48 17.46; H193 12.62 5.20 17.22; H194 11.17 4.77 18.17; H195 11.56 6.49 17.88; S196 11.12 1.87 16.63; C197 9.58 1.96 17.61; H198 9.87 2.13 18.64; H199 9.05 1.01 17.55; H200 8.94 2.77 17.27"}, {"state": "CH₃SH", "formula": "CH₄S", "bonded_neighbours_Å": {"H1": "S2 1.34"}, "bader_charges_e": {"H1": -0.06, "S2": 0.02}}, {"state": "HF", "formula": "HF", "bonded_neighbours_Å": {"H1": "F2 0.92"}, "bader_charges_e": {"H1": 0.72, "F2": -0.72}}, {"state": "the surface without its Al atom and 3 F", "formula": "Al₄₇F₁₄₁", "other_starts_relaxed_by_dft_lie_higher_by_eV": [0.11, 0.18, 0.31], "bonded_neighbours_Å": {"F100": "Al14 1.70", "F101": "Al17 1.64", "Al35": "F176 1.64, F146 1.74, F91 1.78, F103 1.85, F141 1.87", "Al15": "F174 1.64, F98 1.77, F97 1.80, F99 1.82, F137 1.84", "Al17": "F101 1.64, F60 1.76, F114 1.81, F64 1.83, F102 1.83", "Al44": "F179 1.64, F171 1.72, F166 1.77, F167 1.85, F172 1.88", "F99": "Al43 1.78, Al15 1.82", "Al43": "F170 1.73, F168 1.75, F172 1.76, F169 1.77, F99 1.78"}, "gap_eV": {"r²SCAN+rVV10": 6.02, "HSE06-D3(BJ)": 7.42}, "dipole_e_Å": 0.46, "positions_Å": "Al15 11.12 7.30 14.75; Al17 10.87 0.34 14.80; Al35 7.53 3.87 14.70; Al43 14.56 7.33 14.50; Al44 14.53 3.80 14.86; F99 12.89 7.02 15.03; F100 10.51 4.28 12.85; F101 11.01 1.89 15.33"}, {"state": "AlF(SCH₃)₂", "formula": "AlC₂H₆S₂F", "other_starts_relaxed_by_dft_lie_higher_by_eV": [0.1], "bonded_neighbours_Å": {"Al1": "F2 1.65, S8 2.16, S3 2.16"}, "bader_charges_e": {"Al1": 2.39, "F2": -0.88, "S3": -0.82, "S8": -0.81}, "homo_lumo_gap_eV": {"r²SCAN+rVV10": 5.05, "HSE06-D3(BJ)": 5.56}, "positions_Å": "Al1 7.76 8.14 7.01; F2 7.81 6.64 6.34; S3 9.14 8.60 8.60; C4 10.05 7.01 8.75; H5 9.95 6.66 9.78; H6 9.67 6.26 8.07; H7 11.10 7.20 8.54; S8 6.32 9.58 6.31; C9 6.74 10.99 7.41; H10 7.74 11.35 7.21; H11 6.64 10.71 8.46; H12 6.02 11.78 7.18"}, {"state": "AlF₃", "formula": "AlF₃", "bonded_neighbours_Å": {"Al1": "F4 1.63, F3 1.63, F2 1.63"}, "bader_charges_e": {"Al1": 2.6, "F4": -0.87}}, {"state": "the surface without its Al atom and 3 F, with its other metal atoms free to change sites", "formula": "Al₄₇F₁₄₁", "other_starts_relaxed_by_dft_lie_higher_by_eV": [0.34, 0.46, 0.76, 0.89], "bonded_neighbours_Å": {"Al44": "F101 1.77, F100 1.78, F99 1.81, F91 1.90, F102 1.93, F142 1.97", "F102": "Al17 1.89, Al44 1.93", "F99": "Al44 1.81, Al15 1.90", "F100": "Al44 1.78, Al14 1.80", "F101": "Al44 1.77, Al35 1.84", "Al35": "F177 1.63, F175 1.81, F104 1.82, F178 1.83, F101 1.84", "Al16": "F136 1.76, F149 1.78, F105 1.80, F178 1.82, F104 1.82, F103 1.83", "Al33": "F171 1.63, F148 1.77, F147 1.80, F172 1.81, F166 1.89"}, "gap_eV": {"r²SCAN+rVV10": 6.68, "HSE06-D3(BJ)": 8.1}, "dipole_e_Å": 0.27}]}, "run_times": ["r²SCAN+rVV10 relaxation in our DFT code, with the learned potential PET-MAD choosing the steps, 17 runs (188 to 200 atoms): 57 to 856 s each on 16 vCPUs (AMD EPYC, AMD EPYC 9755, Intel Xeon, Intel Xeon 6975P-C).", "r²SCAN+rVV10 single point in our DFT code, with a search for lower electronic states, 17 runs (188 to 200 atoms): 75 to 474 s each on 16 vCPUs (AMD EPYC, AMD EPYC 9755, Intel Xeon, Intel Xeon 6975P-C).", "search for low forms with the learned potential PET-MAD and D3(BJ), 5 runs (188 to 200 atoms): 1,952 to 7,490 s each on 16 vCPUs (AMD EPYC, Intel Xeon).", "search for low forms with the learned potential PET-MAD and D3(BJ), 3 runs (188 to 192 atoms): 2,976 to 3,801 s each on 32 vCPUs (AMD EPYC).", "rev-vdW-DF2 single point in our DFT code, with a search for lower electronic states, 5 runs (188 to 200 atoms): 57 to 165 s each on 16 vCPUs (AMD EPYC, AMD EPYC 9755, Intel Xeon).", "RPBE single point in our DFT code, with a search for lower electronic states, 5 runs (188 to 200 atoms): 40 to 109 s each on 16 vCPUs (AMD EPYC, AMD EPYC 9755).", "HSE06-D3(BJ) single point in our DFT code, with a search for lower electronic states, 2 runs (188 to 192 atoms): 16 to 24 s each on one H200.", "ωB97M-V single point in our DFT code, with a search for lower electronic states, 2 runs (188 to 192 atoms): 45 to 52 s each on one H200.", "HSE06-D3(BJ) single point in our DFT code, with a search for lower electronic states (196 atoms): 620 s on 16 vCPUs (AMD EPYC).", "a run of our DFT code that needed more memory (196 atoms): 726 s on 16 vCPUs (AMD EPYC).", "ωB97M-V single point in our DFT code, with a search for lower electronic states, 3 runs (188 to 200 atoms): 46 to 66 s each on one H100.", "HSE06-D3(BJ) single point in our DFT code, with a search for lower electronic states, 2 runs (188 to 200 atoms): 23 to 29 s each on one H100.", "search for a molecule's low forms with the learned potential OrbMol-v2, 4 runs (2 to 12 atoms): 11 to 30 s each on 8 vCPUs (AMD EPYC).", "r²SCAN+rVV10 relaxation of a molecule in our DFT code, with the learned potential OrbMol-v2 choosing the steps, 5 runs (2 to 12 atoms): 12 to 58 s each on 16 vCPUs (AMD EPYC).", "r²SCAN+rVV10 single point of a molecule in our DFT code, with a search for lower electronic states, 5 runs (2 to 12 atoms): 29 to 83 s each on 8 vCPUs (AMD EPYC).", "rev-vdW-DF2 single point of a molecule in our DFT code, with a search for lower electronic states, 4 runs (2 to 12 atoms): 18 to 55 s each on 8 vCPUs (AMD EPYC).", "RPBE single point of a molecule in our DFT code, with a search for lower electronic states, 4 runs (2 to 12 atoms): 9 to 35 s each on 8 vCPUs (AMD EPYC).", "HSE06-D3(BJ) single point of a molecule in our DFT code, with a search for lower electronic states, 3 runs (2 to 6 atoms): 19 to 25 s each on 8 vCPUs (AMD EPYC).", "ωB97M-V single point of a molecule in our DFT code, with a search for lower electronic states, 3 runs (2 to 6 atoms): 63 to 85 s each on 8 vCPUs (AMD EPYC).", "HSE06-D3(BJ) single point of a molecule in our DFT code, with a search for lower electronic states (12 atoms): 43 s on 16 vCPUs (Intel Xeon).", "ωB97M-V single point of a molecule in our DFT code, with a search for lower electronic states (12 atoms): 174 s on 16 vCPUs (AMD EPYC).", "r²SCAN+rVV10 single point of the bulk crystal in our DFT code, with a search for lower electronic states (8 atoms): 4 s on 16 vCPUs (AMD EPYC).", "rev-vdW-DF2 single point of the bulk crystal in our DFT code, with a search for lower electronic states (8 atoms): 4 s on 16 vCPUs (AMD EPYC).", "RPBE single point of the bulk crystal in our DFT code, with a search for lower electronic states (8 atoms): 3 s on 16 vCPUs (AMD EPYC).", "HSE06-D3(BJ) single point of the bulk crystal in our DFT code, with a search for lower electronic states (8 atoms): 42 s on 16 vCPUs (AMD EPYC).", "ωB97M-V single point of the bulk crystal in our DFT code, with a search for lower electronic states (8 atoms): 23 s on one H200."]}